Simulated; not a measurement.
{"formula": "Mg2RhPt", "space_group": "Fm-3m", "property": "plasma frequency and Fermi velocity", "method": {"name": "r²SCAN", "program": "The DFT code and BoltzTraP2 26.3.1", "known_error": "In our tests on 28 metals, its plasma frequencies missed the measured ones by 13% in the median and were mostly too high, most of all in the magnets Fe and FeSn, at 1.7 and 2.6 times the measured."}, "notes": ["BoltzTraP2 interpolated the bands from 286 irreducible k-points. The sums over the Fermi surface are at 300 K, without spin–orbit coupling. The plasma frequency is Drude's, unscreened. All electrons are taken to have one mean free path λ, which isn't calculated. Correlations that make electrons heavier are left out."], "structure": {"cell": {"a": 6.21}, "sites": [["Mg", "8c", 0.25, 0.25, 0.25], ["Rh", "4a", 0, 0, 0], ["Pt", "4b", 0.5, 0.5, 0.5]], "relaxed_in": "r²SCAN", "starting_structure": "a calculated one from the Open Quantum Materials Database"}, "values": {"plasma_frequency_eV": 6.35, "rms_fermi_velocity_1e5_m_per_s": 8.32, "resistivity_times_mean_free_path_1e-16_ohm_m2": 10.8}, "ground_state": {"method": "r²SCAN", "program": "dft", "energy_above_hull_meV_per_atom": 0, "magnetic_order": "none"}, "notes_on_the_results": {"notes": ["On their own k-mesh, these sums have 0.33 states per eV and atom at the Fermi level."]}, "run_times": {"this_property": ["r²SCAN single point with band energies, 5 runs (4 atoms, 9×9×9 k-mesh): from 6 s (bands at 56 k-points) to 9 s (bands at 320 k-points) on 4 vCPUs (AMD EPYC), summing to 39 s.", "BoltzTraP2, band interpolation and Boltzmann transport, 3 runs (4 atoms, 4 bands): from 7 s (56 irreducible k-points) to 11 s (286 irreducible k-points) on 4 vCPUs (AMD EPYC), summing to 26 s.", "Together these used 4.3 vCPU-minutes."]}}